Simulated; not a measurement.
{"formula": "CaSnRuO6", "space_group": "P-31c", "property": "magnetic ground state among collinear orders", "method": {"name": "r²SCAN", "program": "dft", "known_error": "On oxides and halides that come out as metals without a U in our tests, it told rightly whether a magnet has a net moment or is an antiferromagnet in 25 of 44, and gave moments to 32 of 38 that have no magnetic order. Its competing phases and elements may have used any of our builds. Put on one zero, their energies agreed within 0.13 meV per atom in nine of ten, but about one magnetic run in fifty ended in another state."}, "notes": ["The moments are spins alone, and a site's is that within a sphere whose radius is about 0.4 of its atom's shortest bond. That holds only a third to three quarters of a 4d or 5d ion's spin.", "The values with spin–orbit coupling rest on a further run, with no atom moved and the spins started along c. All the others leave it out.", "The polarisation is averaged over about 0.1 eV.", "Without a U, r²SCAN can turn an insulating oxide or halide with moments into a metal.", "The magnetic orders were compared without spin–orbit coupling, which is strong on Ru, and can change which is lowest.", "r²SCAN can give a metal moments that are too large, or that the real one lacks, and can choose the wrong order."], "caution": "Some of these results are doubtful; see the notes after them.", "values": {"magnetic_order": "ferromagnetic", "kind_of_order_is_decided_in_this_method": true, "net_moment_μB_per_formula_unit": 2.0, "magnetisation_T": 0.2, "site_moments_μB": {"Ru": 1.12, "O": 0.06}, "spin_polarisation_at_fermi_level_percent": 100, "whole_band_gap_of_the_insulating_spin_eV": 1.19, "with_spin_orbit": {"sizes_of_spin_moments_μB": {"Ru": 1.12}, "net_spin_moment_μB_per_formula_unit": 1.99}, "without_it_on_the_same_k_points": {"sizes_of_spin_moments_μB": {"Ru": 1.12}, "net_spin_moment_μB_per_formula_unit": 2.0}, "list_of_orders": [{"order": "parallel spins", "energy_meV_per_magnetic_atom": 0}, {"order": "spins opposed in none of the Ru–Ru pairs at 5.27 Å and half at 5.77 Å", "energy_meV_per_magnetic_atom": 13.3}, {"order": "spins opposed in none of the Ru–Ru pairs at 5.27 Å and all at 5.77 Å", "energy_meV_per_magnetic_atom": 25}, {"order": "spins opposed in 2/3 of the Ru–Ru pairs at 5.27 Å and 1/3 at 5.77 Å", "energy_meV_per_magnetic_atom": 48}]}, "structure": {"cell": {"a": 5.274, "c": 9.799}, "sites": [["Ca", "2b", 0, 0, 0], ["Sn", "2c", "1/3", "2/3", 0.25], ["Ru", "2d", "2/3", "1/3", 0.25], ["O", "12i", 0.0206, 0.3776, 0.6405]], "relaxed_in": "r²SCAN", "starting_structure": "a calculated one from the Alexandria database"}, "ground_state": {"method": "r²SCAN", "program": "dft", "energy_above_hull_meV_per_atom": 107}, "notes_on_the_results": {"notes": ["By their coarse meshes of k-points, the list's energies can be several meV off.", "This is the lowest state found from nine collinear starts. The list's distances and energies, per Ru, are from rougher runs with fewer k-points, on the structure relaxed from parallel spins. With the full k-points, and relaxed only where that promised a gain, the best other state lies 13.5 meV per Ru higher. The list leaves out further states, from +48 up.", "The Ru ions lie on a symmetry axis and, by a rough count from the net moment, may have their d level partly filled. Uniform strains that split it led to no clearly lower state, but no run started from a Jahn–Teller distortion that alternates from ion to ion. So r²SCAN could have missed a gap that needs such a distortion, or an order of the orbitals or charges.", "It is a half-metal, with its gap in the minority spin."]}}